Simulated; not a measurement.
{"formula": "AgFeCl3", "space_group": "C2/m", "property": "band gap", "method": {"name": "HSE06, without phonons or spin–orbit coupling", "program": "dft", "known_error": "In our tests on 44 magnetic insulators of 3d metals, HSE06 missed the measured gap, mostly an edge of absorption, by 0.7 eV on average, and was usually too wide."}, "notes": ["Whether the gap is direct is judged in the zone of the magnetic cell, which is twice as large as the crystal's primitive cell and folds its bands.", "Excitations within a partly filled d shell can absorb light far below this gap.", "The remaining notes are on the crystal's structure and ground state.", "r²SCAN+U+rVV10 can choose the wrong magnetic order, or give one to a crystal that really has none."], "caution": "The crystal's structure or ground state is in some doubt; see the notes after the results.", "values": {"band_gap_eV": 3.48, "gap_type": "direct", "least_direct_gap_eV": 3.48, "sizes_of_the_largest_moments_within_atomic_spheres_μB": {"Fe": 3.58}}, "structure": {"cell": {"a": 13.072, "b": 3.713, "c": 8.723, "beta": 96.84}, "sites": [["Ag", "4i", 0.0995, 0, 0.4346], ["Fe", "4i", 0.3174, 0, 0.1577], ["Cl", "4i", 0.1425, 0, 0.0214], ["Cl", "4i", 0.2357, 0, 0.6695], ["Cl", "4i", 0.4888, 0, 0.2869]], "relaxed_in": "r²SCAN+U+rVV10 (U = 2.5 eV on Fe)", "starting_structure": "a calculated one from the Alexandria database"}, "ground_state": {"method": "r²SCAN+U+rVV10", "program": "dft", "energy_above_hull_meV_per_atom": 20, "band_gap_eV": 3.0, "magnetic_order": "antiferromagnetic"}, "notes_on_the_results": {"notes": ["The remaining notes are on the crystal's structure and ground state.", "The crystal's relaxation moved far from the starting structure.", "The crystal's relaxation began in space group P-1 with 10 atoms in the primitive cell, and ended within 0.03 Å of the higher symmetry of space group C2/m."]}, "run_times": {"this_property": ["HSE06 single point with band energies, 2 runs (20 atoms, 20 k-points, bands at 9 k-points, spin-polarised): 75 s to 2.0 min each on 16 vCPUs.", "PBEsol+U single point, 2 runs (20 atoms, 8 k-points, spin-polarised): 32 to 40 s each on 4 vCPUs (Intel Xeon).", "PBEsol+U search for the lowest filling of the orbitals (20 atoms, 8 k-points, spin-polarised, light settings): 2.4 min on 4 vCPUs (Intel Xeon).", "Together these used 66 vCPU-minutes."]}}